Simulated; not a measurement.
{"formula": "La8Ga2Al", "space_group": "C2/m", "property": "optical response and colour of a metal", "method": {"name": "r²SCAN", "program": "dft", "known_error": "In our tests on 21 metals, its reflectance near 633 nm missed the measured one by 4 percentage points in the median, but by 19 to 28 in copper, TiN and AuAl₂, and in an earlier test by 38 in VN."}, "notes": ["The spectrum is that of independent particles, without local fields or spin–orbit coupling. The free electrons' damping isn't calculated, but taken as 0.1 eV. The transitions between bands are smeared by 0.1 eV, and their lifetimes, which would smooth peaks and dips, are left out.", "A reflectance is a flat surface's at normal incidence, and the colour is that of its mirror reflection in daylight. They and ε are means over polarisations. The film is free-standing and has that mean ε, and the sunlight is AM1.5G. The sphere is far smaller than the wavelength, and a value for a range is a mean over photon energy.", "r²SCAN misplaces the f levels of La, so the transitions from or to them are unreliable.", "The lowest plasmon is taken as the first energy at which ε₁ rises through zero with an ε₂ under 2, or under 5 if that zero is sharp. The strongest peak of energy loss can lie far higher. Over 8 eV ε₁ often grazes zero, so the plasmon can be many eV wide, and another zero could have counted. Its energy hasn't been tested against measurement."], "values": {"unscreened_plasma_energy_of_free_electrons_eV": 2.33, "least_unscreened_plasma_energy_over_polarisations_eV": 1.86, "polarisation_of_plasmon_and_onset": "in the direction in which the crystal conducts best", "lowest_plasmon_eV": 10.62, "interband_onset_eV": null, "reflectance_percent": {"450 nm": 67, "550 nm": 67, "633 nm": 65, "650 nm": 64}, "permittivity_at_633_nm": {"ε1": -8.4, "ε2": 27}, "interband_ε2": {"0.5 eV": 80, "0.75 eV": 64, "1 eV": 50, "1.25 eV": 42, "1.5 eV": 34, "2 eV": 26, "3 eV": 9.3, "5 eV": 4.9}, "plasmonic_quality_−ε1/ε2_at_633_nm": 0.32, "colour_CIELAB": {"L*": 85, "a*": -1, "b*": 0, "C*": 1}, "sunlight_absorbed_by_an_opaque_piece_percent": 33, "daylight_through_a_10_nm_film_percent": 18, "width_of_hyperbolic_range_eV": 0.0, "absorption_of_a_small_sphere_in_water_um2_per_um3": {"400 to 700 nm": 15, "700 to 1350 nm": 3.8}, "mean_interband_ε2_from_800_to_2500_nm": 52}, "structure": {"cell": {"a": 8.919, "b": 14.661, "c": 5.847, "beta": 114.13}, "sites": [["La", "4g", 0, 0.23, 0], ["La", "4i", 0.4033, 0, 0.1981], ["La", "8j", 0.1924, 0.1121, 0.5595], ["Ga", "4h", 0, 0.3052, 0.5], ["Al", "2a", 0, 0, 0]], "relaxed_in": "r²SCAN", "starting_structure": "a calculated one from the Alexandria database"}, "ground_state": {"method": "r²SCAN", "program": "dft", "energy_above_hull_meV_per_atom": 87, "magnetic_order": "none"}, "notes_on_the_results": {"notes": ["The free electrons' plasma energy is 2.33 eV (2.7 at 36° from a, 2.3 at 12° from c and 1.9 along b). The plasmon is given for light polarised in the direction in which the crystal conducts best. With the transitions between bands, the lowest plasmon lies at 10.62 eV, where that polarisation's ε₁ rises through zero and ε₂, with the free electrons' part, is 0.67.", "For light polarised in the direction in which the crystal conducts best, the ε₂ of the transitions between bands is already over 1 at 0.3 eV, the lowest energy that is looked at, so no onset is given. A clear window, in which it stays under 1 just above the plasmon, is looked for only where the plasmon lies under 5 eV.", "At 633 nm, depending on the polarisation, the reflectance runs from 64 to 66%, a contrast of 2 points.", "The absorption of a small sphere of it in water has no strong, clear peak between 0.5 and 5 eV, but rises to 105 μm² per μm³ by 5 eV. The sphere's plasmon needs ε₁ near −3.5 and a small ε₂.", "From 0.3 eV, the lowest energy that is looked at, to 1.30 eV, ε₁ is negative for one polarisation and positive for another. But to count as hyperbolic it has to be larger in size than ε₂ in both, and no such range is 0.05 eV wide. Within that stretch it comes nearest at 0.61 eV, where ε is −17 + 82i at 35° from a and 12 + 61i along b."]}, "run_times": {"this_property": ["r²SCAN single point with independent-particle optics (11 atoms, 200 k-points, 250 bands, k·p interpolation between the k-points): 1.9 min on 16 vCPUs (Intel Xeon)."]}}